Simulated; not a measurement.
{"formula": "YPtGe2", "space_group": "Cmcm", "property": "relaxed structure and formation energy", "method": {"name": "r²SCAN", "program": "dft", "known_error": "On alloys and other crystals with few anions or none in our tests, it missed measured formation enthalpies by 0.05 eV per atom and volumes by 1.5% on average. Its competing phases and elements may have used any of our builds. Put on one zero, their energies agreed within 0.13 meV per atom in nine of ten, but about one magnetic run in fifty ended in another state."}, "notes": ["A learned potential took the relaxation's first steps, and DFT finished it. No distortion of lower symmetry was looked for, except any that an order of spins or orbitals brings, so the crystal may be unstable against one.", "The values with spin–orbit coupling rest on a further run, with no atom moved. All the others leave it out.", "The hull is built from a list of measured and predicted phases of these elements, in the same method. Most of those were relaxed by a learned potential and then loosely by DFT, which in a few left the potential's cell as it was.", "In our tests the cohesive energies of 22 transition metals missed by 0.4 eV per atom on average, and a compound carries its elements' errors in proportion.", "The states at the Fermi level are averaged over about 0.1 eV.", "A label such as Ge1 counts that element's sites, in the structure's order.", "The formation energy is relative to hcp Y (ferromagnetic in r²SCAN, unlike the real metal; the moments lower that metal by about 40 meV per Y atom), fcc Pt and diamond Ge."], "values": {"formation_energy_eV_per_atom": -0.873, "energy_above_hull_meV_per_atom": 64, "cohesive_energy_eV_per_atom": 5.26, "band_gap_eV": 0.0, "states_at_fermi_level_per_eV_per_atom": 0.29, "unenhanced_sommerfeld_coefficient_mJ_per_K2_per_mol_of_atoms": 0.68, "density_g_per_cm3": 9.1, "volume_Å3_per_atom": 19.58, "magnetic_order": "none", "formation_energy_with_spin_orbit_eV_per_atom": -0.866, "band_gap_with_spin_orbit_eV": 0.0, "states_at_fermi_level_with_spin_orbit_per_eV_per_atom": 0.28, "dimensions_of_bonding": 3, "is_polar": false, "nearest_neighbours_Å": {"Pt–Ge": 2.42, "Y–Ge": 3.17}, "neighbours": {"Y": "10 Ge at 3.17 to 3.42 Å and 4 Pt at 3.22 Å", "Pt": "5 Ge (1 at 2.42, 2 at 2.51 and 2 at 2.53 Å) and 4 Y at 3.22 Å", "Ge1": "1 Pt at 2.42 Å, 2 Ge at 2.48 Å and 6 Y (2 at 3.17 and 4 at 3.24 Å)", "Ge2": "4 Pt (2 at 2.51 and 2 at 2.53 Å), 4 Ge at 3.00 Å and 4 Y (2 at 3.21 and 2 at 3.42 Å) [distorted cuboctahedron]"}, "lowest_mixture_of_other_formulas": [{"formula": "YPtGe", "space_group": "Pmmn", "share_of_atoms": 0.75, "formation_energy_eV_per_atom": -1.237, "structure_is_by_analogy": true}, {"formula": "Ge", "share_of_atoms": 0.25}], "energy_above_that_mixture_meV_per_atom": 55}, "structure": {"cell": {"a": 4.097, "b": 17.492, "c": 4.37}, "sites": [["Y", "4c", 0, 0.1043, 0.25], ["Pt", "4c", 0, 0.3281, 0.25], ["Ge", "4c", 0, 0.4663, 0.25], ["Ge", "4c", 0, 0.7454, 0.25]], "relaxed_in": "r²SCAN", "before_relaxation": {"source": "a calculated one from the Alexandria database", "space_group": "Cmcm", "cell": {"a": 4.115, "b": 17.497, "c": 4.447}, "sites": [["Y", "4c", 0, 0.1042, 0.25], ["Pt", "4c", 0, 0.3276, 0.25], ["Ge", "4c", 0, 0.4667, 0.25], ["Ge", "4c", 0, 0.7442, 0.25]]}}, "notes_on_the_results": {"notes": ["The crystal lies 64 meV per atom above another structure of this formula, one from the Materials Project in space group Immm. That structure has a formation energy of −0.937 eV per atom and 19.3 Å³ per atom, and is listed with 16 atoms in its primitive cell. On its own mesh of k-points, that structure's gap is zero in r²SCAN. The Materials Project or the COD lists a sample in that space group.", "The relaxed crystal is itself among the listed phases, one built by analogy with a form of YNiGe₂.", "No lower state came from starting with parallel spins."]}, "run_times": {"relaxation_and_ground_state": ["The learned potential PET-MAD, first guess at the structure, which DFT may not use (8 atoms): 12 s on 4 vCPUs (AMD EPYC).", "r²SCAN single point, 5 runs (8 atoms): from 9 s (72 k-points, spin-polarised) to 29 s (540 k-points) on 4 vCPUs (Intel Xeon), summing to 1.7 min.", "r²SCAN relaxation, 2 runs (8 atoms, 6 steps): 16 s (280 k-points) and 16 s (540 k-points) on 16 vCPUs (Intel Xeon).", "r²SCAN single point with band energies (8 atoms, 320 k-points, bands at 236 k-points): 11 s on 16 vCPUs (Intel Xeon).", "r²SCAN single point with density of states (8 atoms, 189 k-points, 1,512-point k-mesh for the density of states): 4 s on 16 vCPUs (AMD EPYC).", "r²SCAN+SOC single point with density of states (8 atoms, 189 k-points, 1,512-point k-mesh for the density of states): 27 s on 16 vCPUs (Intel Xeon).", "Together these used 27 vCPU-minutes."]}}